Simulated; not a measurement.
{"formula": "Zr2TaRu5Si2", "space_group": "P4/mbm", "property": "relaxed structure and formation energy", "method": {"name": "r²SCAN", "program": "dft", "known_error": "On alloys and other crystals with few anions or none in our tests, it missed measured formation enthalpies by 0.05 eV per atom and volumes by 1.5% on average. Its competing phases and elements may have used any of our builds. Put on one zero, their energies agreed within 0.13 meV per atom in nine of ten, but about one magnetic run in fifty ended in another state."}, "notes": ["A learned potential took the relaxation's first steps, and DFT finished it. No distortion of lower symmetry was looked for, except any that an order of spins or orbitals brings, so the crystal may be unstable against one.", "The values with spin–orbit coupling rest on a further run, with no atom moved. All the others leave it out.", "The hull is built from a list of measured and predicted phases of these elements, in the same method. Most of those were relaxed by a learned potential and then loosely by DFT, which in a few left the potential's cell as it was.", "In our tests the cohesive energies of 22 transition metals missed by 0.4 eV per atom on average, and a compound carries its elements' errors in proportion.", "The states at the Fermi level are averaged over about 0.1 eV.", "A label such as Ru1 counts that element's sites, in the structure's order.", "Our list of phases has no other structure of this formula, so none was compared."], "values": {"formation_energy_eV_per_atom": -0.755, "energy_above_hull_meV_per_atom": 0, "cohesive_energy_eV_per_atom": 6.77, "band_gap_eV": 0.0, "states_at_fermi_level_per_eV_per_atom": 0.42, "unenhanced_sommerfeld_coefficient_mJ_per_K2_per_mol_of_atoms": 0.99, "density_g_per_cm3": 9.96, "volume_Å3_per_atom": 15.43, "magnetic_order": "none", "formation_energy_with_spin_orbit_eV_per_atom": -0.756, "band_gap_with_spin_orbit_eV": 0.0, "states_at_fermi_level_with_spin_orbit_per_eV_per_atom": 0.42, "dimensions_of_bonding": 3, "is_polar": false, "nearest_neighbours_Å": {"Ru–Si": 2.36, "Ta–Ru": 2.69, "Zr–Si": 2.78}, "neighbours": {"Zr": "3 Si (1 at 2.78 and 2 at 2.93 Å), 10 Ru (2 at 2.89, 4 at 3.00 and 4 at 3.09 Å), 2 Zr at 3.27 Å and 2 Ta at 3.59 Å", "Ta": "8 Ru at 2.69 Å, 2 Ta at 3.27 Å and 4 Zr at 3.59 Å", "Ru1": "4 Si at 2.36 Å, 4 Zr at 2.89 Å and 4 Ru at 2.91 Å", "Ru2": "2 Si at 2.36 Å (88° apart), 2 Ta at 2.69 Å, 4 Ru (1 at 2.91, 2 at 3.02 and 1 at 3.04 Å) and 4 Zr (2 at 3.00 and 2 at 3.09 Å)", "Si": "6 Ru at 2.36 Å and 3 Zr (1 at 2.78 and 2 at 2.93 Å)"}, "shortest_distances_of_other_pairs_Å": {"Si–Si": 3.27, "Ta–Si": 3.84}, "lowest_mixture_of_other_formulas": [{"formula": "Zr3Ru5Si2", "space_group": "P4/mbm", "share_of_atoms": 0.364, "formation_energy_eV_per_atom": -0.8, "structure_is_from": "Alexandria"}, {"formula": "Ta2Ru5Si", "space_group": "Pbam", "share_of_atoms": 0.291, "formation_energy_eV_per_atom": -0.505, "structure_is_by_analogy": true}, {"formula": "ZrRuSi", "space_group": "Ima2", "share_of_atoms": 0.273, "formation_energy_eV_per_atom": -0.999, "structure_is_by_analogy": true}, {"formula": "Ta3Ru5", "space_group": "Pbam", "share_of_atoms": 0.073, "formation_energy_eV_per_atom": -0.401, "structure_is_by_analogy": true}], "energy_above_that_mixture_meV_per_atom": -16}, "structure": {"cell": {"a": 9.71, "c": 3.272}, "sites": [["Zr", "4g", 0.1734, 0.6734, 0], ["Ta", "2a", 0, 0, 0], ["Ru", "2c", 0, 0.5, 0.5], ["Ru", "8j", 0.0701, 0.2088, 0.5], ["Si", "4g", 0.3757, 0.8757, 0]], "relaxed_in": "r²SCAN", "before_relaxation": {"source": "a calculated one from the Alexandria database", "space_group": "P4/mbm", "cell": {"a": 9.722, "c": 3.325}, "sites": [["Zr", "4g", 0.1732, 0.6732, 0], ["Ta", "2a", 0, 0, 0], ["Ru", "2c", 0, 0.5, 0.5], ["Ru", "8j", 0.0696, 0.2086, 0.5], ["Si", "4g", 0.375, 0.875, 0]]}}, "notes_on_the_results": {"notes": ["The formation energy is relative to ω-Zr (lower in r²SCAN than its usual form), bcc Ta, hcp Ru and diamond Si.", "The ZrRuSi in the mixture lies 10 meV per atom below a measured form, which is in space group P-62m (COD 1527597).", "The relaxed crystal is itself among the listed phases, one from Alexandria.", "No lower state came from starting with parallel or opposed spins. The first, coarse run had moments, which died in the relaxation."]}, "run_times": {"relaxation_and_ground_state": ["The learned potential PET-MAD, first guess at the structure, which DFT may not use (20 atoms): 10 s on 4 vCPUs (Intel Xeon).", "r²SCAN single point, 6 runs (20 atoms): from 24 s (108 k-points, light settings) to 74 s (108 k-points, spin-polarised, light settings) on 4 vCPUs (Intel Xeon), summing to 4.9 min.", "r²SCAN single point, 6 runs: from 13 s (20 atoms, 288 k-points) to 47 s (40 atoms, 54 k-points, spin-polarised, light settings) on 16 vCPUs, summing to 2.6 min.", "r²SCAN relaxation, 3 runs (20 atoms): from 27 s (288 k-points, 4 steps) to 40 s (126 k-points, spin-polarised, 6 steps) on 16 vCPUs, summing to 1.7 min.", "r²SCAN single point with band energies (20 atoms, 144 k-points, bands at 102 k-points): 28 s on 16 vCPUs (Intel Xeon).", "r²SCAN single point with density of states (20 atoms, 81 k-points, 648-point k-mesh for the density of states): 27 s on 16 vCPUs (Intel Xeon).", "r²SCAN+SOC single point with density of states (20 atoms, 81 k-points, 648-point k-mesh for the density of states): 47 s on 16 vCPUs (AMD EPYC).", "Together these used 2.0 vCPU-hours."]}}